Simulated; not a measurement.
{"formula": "C12H16N4NiO4S", "space_group": "C2/c", "property": "refractive index and optical absorption", "method": {"name": "r²SCAN+rVV10 by independent particles, moved to HSE06's gap, without excitons, local fields, phonons or spin–orbit coupling", "program": "dft", "known_error": "We have no test on magnets, and in our tests on 54 other crystals with direct gaps over 1.2 eV, it missed the refractive index measured below the gap by 3% on average."}, "notes": ["In a magnet one shift for all transitions is crude, and those within an ion's own shell, which colour many such crystals, are missing. Local fields would lower the index and the absorption most for light polarised perpendicular to its chains.", "The onsets share the error of HSE06's gap. In our tests on 44 magnetic insulators of 3d metals, HSE06 missed the measured gap, mostly an edge of absorption, by 0.7 eV on average, and was usually too wide.", "The remaining notes are on the crystal's structure and ground state.", "Without a U, the gap in r²SCAN+rVV10 of a compound with moments on an open d shell can be several times too narrow.", "r²SCAN+rVV10 can choose the wrong magnetic order, or give one to a crystal that really has none."], "caution": "The crystal's structure or ground state is in some doubt; see the notes after the results.", "structure": {"cell": {"a": 24.624, "b": 6.065, "c": 10.43, "beta": 114.48}, "sites": [["N", "8f", 0.0642, 0.2459, 0.0106], ["N", "8f", 0.0745, 0.0987, 0.6772], ["H", "8f", 0.0584, 0.3401, 0.925], ["H", "8f", 0.0613, 0.347, 0.0866], ["H", "8f", 0.0719, 0.2596, 0.7026], ["H", "8f", 0.0752, 0.0047, 0.7592], ["H", "8f", 0.1587, 0.3144, 0.9464], ["H", "8f", 0.1752, 0.3441, 0.7412], ["H", "8f", 0.2449, 0.0591, 0.0066], ["H", "8f", 0.2537, 0.2685, 0.6572], ["Ni", "4a", 0, 0, 0], ["C", "8f", 0.1193, 0.1279, 0.0592], ["C", "8f", 0.1244, 0.056, 0.6444], ["C", "8f", 0.1634, 0.1711, 0.0125], ["C", "8f", 0.1725, 0.1978, 0.6791], ["C", "8f", 0.2115, 0.0277, 0.0467], ["C", "8f", 0.2163, 0.1565, 0.63], ["O", "8f", 0.0309, 0.1867, 0.3762], ["O", "8f", 0.0457, 0.4661, 0.2317], ["S", "4e", 0, 0.3275, 0.25]], "relaxed_in": "r²SCAN+rVV10", "starting_structure": "a measured one from the Crystallography Open Database"}, "values": {"refractive_index_at_long_wavelengths": 1.7, "electronic_permittivity": 2.89, "refractive_index_at_589_nm": 1.73, "refractive_index_at_589_nm_by_polarisation": {"nearly perpendicular to the ab plane": 1.62, "along b": 1.71, "at 9° from a": 1.84}, "birefringence_at_long_wavelengths": 0.201, "birefringence_at_589_nm": 0.222, "abbe_number": 34, "onset_of_direct_absorption_at_1_per_μm_eV": 5.17, "onset_above_band_gap_eV": 0.46, "onset_of_direct_absorption_at_10_per_μm_eV": 5.42, "direct_absorption_at_589_nm_per_μm": 0, "efficiency_of_an_ideal_solar_cell_0.5_μm_thick_by_direct_absorption_percent": 0.0}, "ground_state": {"method": "r²SCAN+rVV10", "program": "dft", "energy_above_hull_meV_per_atom": 155, "magnetic_order": "ferromagnetic", "kind_of_order_is_decided_in_this_method": false}, "notes_on_the_results": {"notes": ["Every transition is moved up by 1.59 eV, which makes the least direct gap 4.84 eV, as in HSE06. The band gap in HSE06 is 4.71 eV, and without a phonon or the flip of a spin nothing is absorbed between the two.", "The transition across r²SCAN+rVV10's least direct gap, at Γ, is forbidden or nearly so: its Kane energy 2|p|²/m is under 0.01 eV. The first transition at that point whose mean Kane energy is 1 eV or more lies 0.74 eV higher.", "Direct absorption that is under 1 per μm, but can still matter in a thick piece, begins at the least direct gap of 4.84 eV.", "Some polarisation reaches 1 per μm at 5.15 eV, and at 5.29 eV all of them do, a spread of 0.14 eV. The first polarisation lies nearly perpendicular to the bc plane and the last along c, 87° apart.", "Up to 12 eV, the mean ε₂, smoothed by 0.1 eV, has a peak of 5.0 at 6.8 eV.", "The remaining notes are on the crystal's structure and ground state.", "The magnetic order is undecided, since the lowest states are too close to rank with confidence.", "The gap depends on the order: in r²SCAN+rVV10 and on the same k-points, another state, with opposed spins and no net moment, has a gap that is 0.12 eV wider."]}, "run_times": {"this_property": ["HSE06 single point with band energies (76 atoms, 15 k-points, bands at 5 k-points, spin-polarised): 79 s on 32 vCPUs (AMD EPYC).", "r²SCAN+rVV10 single point with independent-particle optics (76 atoms, 60 k-points, 30-point k-mesh for the optics, 320 bands, k·p interpolation between the k-points, spin-polarised): 2.2 min on 16 vCPUs (AMD EPYC).", "r²SCAN+rVV10 single point with independent-particle optics (76 atoms, 60 k-points, 1 k-point for the optics, 114 empty bands, spin-polarised): 2.1 min on 16 vCPUs (AMD EPYC).", "Together these used 1.9 vCPU-hours."]}}